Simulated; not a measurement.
{"pair": "Sr–Te", "atomic_numbers": [38, 52], "series": ["Short-range repulsion between Sr and another atom", "Short-range repulsion between Te and another atom"], "about": "The energy of two neutral atoms as they're pushed together, over that of the separate atoms in the same method. It sets how an ion scatters and slows in plasma etching, sputtering and implantation. Each value is that of the lowest electronic state found with the nuclei at rest. A real collision can be too fast to stay in that state, and can eject electrons, and in a solid the neighbours change the last few eV.", "method": "All-electron calculations in PySCF, spin-unrestricted, with scalar relativity (spin-free X2C), Gaussian nuclei, density fitting and no spin–orbit coupling. The basis is Dyall's uncontracted all-electron triple-zeta one, to which we added even-tempered diffuse functions, and d and f functions in its gaps. It has no counterpoise correction. Of the functionals, r²SCAN is the main one, and only ωB97M-V has a term for dispersion.", "search": "At each distance r²SCAN searched the spins and the numbers of filled σ, π, δ and φ orbitals, in the like double-zeta basis, with real orbitals and the symmetry C2v. It moved one electron at a time, tried the neighbouring distances' configurations and orbitals, and tried opposite spins on the two atoms. The other methods ranked up to twelve of its configurations within 2 eV of its lowest, in that basis. Its own lowest few and each of theirs were then run in the triple-zeta basis, where each method gives its lowest. They all start from r²SCAN's orbitals, so they can miss a state that it puts higher or lacks, as where Hartree–Fock would part the two spins further, or slide into another of the same symmetry. No solution's stability was tested, so one may be a saddle point, and too high. For each free atom, up to eight within 2 eV were run in every method. A d-block atom was also run from every high-spin filling of its s and d orbitals, and of their hybrids. Under about 100 eV, Hartree–Fock then made a like search of its own for the pair, and gives the lower of its two results. MP2 and CCSD(T) weren't run on that search's states.", "correlated_methods": "CCSD(T) is unrestricted MP2 in the triple-zeta basis, plus the difference between CCSD(T) and MP2 in the double-zeta one, without its highest empty orbitals. For the pair it's the lowest over the configurations that are lowest in r²SCAN, ωB97M-V or MP2. A run with an amplitude over 0.6 has broken down, and isn't counted, for the pair or for an atom. CCSD(T) also needs the same Hartree–Fock determinant in both bases. So under 100 eV it isn't given where a jump in the difference between their MP2 correlation energies suggests otherwise, as at about 0.2% of points. MP2 and CCSD(T) correlate the outer 26 of the 90 electrons, and are given only at distances where a gap still lies between those and the rest. In MP2 tests of four heavy pairs that freeze shallow shells, that raised the repulsion by up to 4% at 20 to 110 eV, and by up to 16% at a few eV.", "formulas": "ZBL, Kr–C and Molière aren't calculations of this pair. They're the general screened Coulomb formulas that simulators of sputtering and implantation use, with the last two on Firsov's screening length, as in SDTrimSP's manual (Mutzke et al., report IPP 2019-02).", "numerical_checks": "A sample of 89 pairs was searched again, about twice as widely. Atoms with open d shells are the hardest to search, and there is one such atom in 39 of those pairs, and two in 14. Of the sample's 1845 distances, the second search was over 0.05 eV lower at 5 (at worst by 0.08 eV, for Mg–La at 2.2 Å, or 4% of its energy of 2.11 eV), and the first at 4 (at worst by 0.12 eV, for Br–Zr at 2 Å, or 7.1% of its energy of -1.67 eV). At 24 test geometries of 12 pairs, a much finer grid, exact integrals on the same density, and dropping fewer nearly dependent functions each moved r²SCAN's repulsion by at most 0.004 eV, and at most 0.7%.", "lab_check": "This sort of pair hasn't been checked against measurements, which we have only for pairs of noble gases. Pairs of noble gases missed our check against 26 curves of 14 pairs, which were fitted to the scattering of fast beams between 1954 and 1974, and mostly come from one review (Leonas, Sov. Phys. Usp. 15, 266 (1973)). At the middles of those curves, from 0.4 to 78 eV, r²SCAN's closest approach is off by a mean 5.4% (the mark was 5%, the signed mean is +3.7% and the worst 13%), CCSD(T)'s by 5.4% and the ZBL formula's by 9.7%. In its changes between pairs, of a mean 0.61 Å, r²SCAN is off by 21% (the mark was a third), with the right sign in 219 of the 222 over 0.1 Å.", "free_atoms_in_r²SCAN": {"Sr": {"spin": 0, "highest_filled_level_eV": -3.58}, "Te": {"spin": 2, "highest_filled_level_eV": -5.5}}, "energies_eV": [{"distance_Å": 0.3, "r²SCAN": 11504.6, "LDA": 11476.2, "PBE0": 11497.7, "ωB97M-V": 11504.7, "Hartree–Fock": 11519.8, "ZBL": 11851.5, "Kr–C": 11189.8, "Molière": 11932.8}, {"distance_Å": 0.35, "r²SCAN": 7889.5, "LDA": 7865.6, "PBE0": 7885.2, "ωB97M-V": 7891.0, "Hartree–Fock": 7909.8, "ZBL": 7924.2, "Kr–C": 7464.8, "Molière": 8334.2}, {"distance_Å": 0.4, "r²SCAN": 5439.2, "LDA": 5419.8, "PBE0": 5435.8, "ωB97M-V": 5440.4, "Hartree–Fock": 5455.6, "MP2": 5449.0, "CCSD(T)": 5450.4, "ZBL": 5484.7, "Kr–C": 5143.0, "Molière": 6001.3}, {"distance_Å": 0.45, "r²SCAN": 3868.5, "LDA": 3851.8, "PBE0": 3866.0, "ωB97M-V": 3869.7, "Hartree–Fock": 3884.8, "MP2": 3877.1, "CCSD(T)": 3878.4, "ZBL": 3902.6, "Kr–C": 3636.8, "Molière": 4416.2}, {"distance_Å": 0.5, "r²SCAN": 2854.1, "LDA": 2841.2, "PBE0": 2852.2, "ωB97M-V": 2855.9, "Hartree–Fock": 2866.3, "MP2": 2861.3, "CCSD(T)": 2862.2, "ZBL": 2840.0, "Kr–C": 2627.9, "Molière": 3302.0}, {"distance_Å": 0.6, "r²SCAN": 1661.3, "LDA": 1650.7, "PBE0": 1659.8, "ωB97M-V": 1662.9, "Hartree–Fock": 1673.1, "MP2": 1666.1, "CCSD(T)": 1667.4, "ZBL": 1584.8, "Kr–C": 1445.0, "Molière": 1909.4}, {"distance_Å": 0.7, "r²SCAN": 996.1, "LDA": 987.8, "PBE0": 995.1, "ωB97M-V": 997.8, "Hartree–Fock": 1006.7, "MP2": 1000.0, "CCSD(T)": 1001.4, "ZBL": 932.1, "Kr–C": 837.8, "Molière": 1139.1}, {"distance_Å": 0.8, "r²SCAN": 602.8, "LDA": 596.5, "PBE0": 602.1, "ωB97M-V": 604.2, "Hartree–Fock": 610.9, "MP2": 605.1, "CCSD(T)": 606.3, "ZBL": 570.1, "Kr–C": 504.9, "Molière": 694.4}, {"distance_Å": 0.9, "r²SCAN": 379.6, "LDA": 374.8, "PBE0": 379.2, "ωB97M-V": 380.9, "Hartree–Fock": 386.3, "MP2": 381.1, "CCSD(T)": 382.3, "ZBL": 359.5, "Kr–C": 313.1, "Molière": 430.2}, {"distance_Å": 1.0, "r²SCAN": 250.0, "LDA": 246.1, "PBE0": 249.8, "ωB97M-V": 251.3, "Hartree–Fock": 255.9, "MP2": 251.1, "CCSD(T)": 252.3, "ZBL": 232.6, "Kr–C": 198.3, "Molière": 269.9}, {"distance_Å": 1.1, "r²SCAN": 170.1, "LDA": 166.8, "PBE0": 170.0, "ωB97M-V": 171.3, "Hartree–Fock": 175.6, "MP2": 171.1, "CCSD(T)": 172.2, "ZBL": 153.9, "Kr–C": 127.6, "Molière": 171.1}, {"distance_Å": 1.2, "r²SCAN": 117.9, "LDA": 114.9, "PBE0": 117.7, "ωB97M-V": 118.9, "Hartree–Fock": 122.8, "MP2": 118.7, "CCSD(T)": 119.8, "ZBL": 103.8, "Kr–C": 83.08, "Molière": 109.3}, {"distance_Å": 1.3, "r²SCAN": 81.84, "LDA": 79.35, "PBE0": 81.89, "ωB97M-V": 83.03, "Hartree–Fock": 86.4, "MP2": 82.64, "CCSD(T)": 83.56, "ZBL": 71.3, "Kr–C": 54.63, "Molière": 70.34}, {"distance_Å": 1.4, "r²SCAN": 56.95, "LDA": 54.71, "PBE0": 57.07, "ωB97M-V": 57.93, "Hartree–Fock": 61.17, "MP2": 57.4, "CCSD(T)": 58.24, "ZBL": 49.79, "Kr–C": 36.2, "Molière": 45.53}, {"distance_Å": 1.5, "r²SCAN": 39.87, "LDA": 37.49, "PBE0": 39.73, "ωB97M-V": 40.32, "Hartree–Fock": 43.65, "MP2": 39.84, "CCSD(T)": 40.62, "ZBL": 35.29, "Kr–C": 24.13, "Molière": 29.62}, {"distance_Å": 1.6, "r²SCAN": 27.79, "LDA": 25.73, "PBE0": 27.71, "ωB97M-V": 28.25, "Hartree–Fock": 31.29, "MP2": 27.82, "CCSD(T)": 28.53, "ZBL": 25.36, "Kr–C": 16.17, "Molière": 19.36}, {"distance_Å": 1.8, "r²SCAN": 12.96, "LDA": 11.48, "PBE0": 13.05, "ωB97M-V": 13.62, "Hartree–Fock": 16.09, "MP2": 13.6, "CCSD(T)": 13.94, "ZBL": 13.56, "Kr–C": 7.355, "Molière": 8.363}, {"distance_Å": 2.0, "r²SCAN": 4.721, "LDA": 3.641, "PBE0": 4.89, "ωB97M-V": 5.429, "Hartree–Fock": 7.67, "MP2": 5.153, "CCSD(T)": 5.704, "ZBL": 7.547, "Kr–C": 3.39, "Molière": 3.658}, {"distance_Å": 2.2, "r²SCAN": 0.279, "LDA": -0.539, "PBE0": 0.483, "ωB97M-V": 0.956, "Hartree–Fock": 2.921, "MP2": 0.768, "CCSD(T)": 1.206, "ZBL": 4.329, "Kr–C": 1.579, "Molière": 1.616}, {"distance_Å": 2.4, "r²SCAN": -1.935, "LDA": -2.569, "PBE0": -1.705, "ωB97M-V": -1.282, "Hartree–Fock": 0.392, "MP2": -1.423, "CCSD(T)": -1.083, "ZBL": 2.541, "Kr–C": 0.741, "Molière": 0.72}, {"distance_Å": 2.6, "r²SCAN": -2.863, "LDA": -3.373, "PBE0": -2.612, "ωB97M-V": -2.218, "Hartree–Fock": -0.754, "MP2": -2.344, "CCSD(T)": -2.079, "ZBL": 1.518, "Kr–C": 0.351, "Molière": 0.323}], "closest_approach": {"about": "The turning point of a head-on collision with that energy in the centre-of-mass frame, by interpolating each method's energies.", "values": [{"energy_eV": 1, "distance_Å": {"r²SCAN": 2.156, "LDA": 2.109, "PBE0": 2.168, "ωB97M-V": 2.197, "Hartree–Fock": 2.337, "MP2": 2.185, "CCSD(T)": 2.213, "ZBL": 2.766, "Kr–C": 2.321, "Molière": 2.318}, "formulas'_errors_in_%_of_r²SCAN's_distance": {"ZBL": 28.3, "Kr–C": 7.6, "Molière": 7.5}, "of_the_methods_but_Hartree–Fock": {"spread_in_%_of_r²SCAN's_distance": 4.8, "against_ZBL": "all stop the atoms closer together"}}, {"energy_eV": 3, "distance_Å": {"r²SCAN": 2.063, "LDA": 2.024, "PBE0": 2.07, "ωB97M-V": 2.092, "Hartree–Fock": 2.195, "MP2": 2.082, "CCSD(T)": 2.104, "ZBL": 2.337, "Kr–C": 2.032, "Molière": 2.048}, "formulas'_errors_in_%_of_r²SCAN's_distance": {"ZBL": 13.3, "Kr–C": -1.5, "Molière": -0.7}, "of_the_methods_but_Hartree–Fock": {"spread_in_%_of_r²SCAN's_distance": 3.9, "against_ZBL": "all stop the atoms closer together"}}, {"energy_eV": 10, "distance_Å": {"r²SCAN": 1.859, "LDA": 1.83, "PBE0": 1.862, "ωB97M-V": 1.874, "Hartree–Fock": 1.932, "MP2": 1.871, "CCSD(T)": 1.881, "ZBL": 1.903, "Kr–C": 1.722, "Molière": 1.757}, "formulas'_errors_in_%_of_r²SCAN's_distance": {"ZBL": 2.3, "Kr–C": -7.4, "Molière": -5.5}, "of_the_methods_but_Hartree–Fock": {"spread_in_%_of_r²SCAN's_distance": 2.8, "against_ZBL": "all stop the atoms closer together"}}, {"energy_eV": 30, "distance_Å": {"r²SCAN": 1.579, "LDA": 1.559, "PBE0": 1.578, "ωB97M-V": 1.583, "Hartree–Fock": 1.613, "MP2": 1.579, "CCSD(T)": 1.586, "ZBL": 1.549, "Kr–C": 1.446, "Molière": 1.497}, "formulas'_errors_in_%_of_r²SCAN's_distance": {"ZBL": -1.9, "Kr–C": -8.4, "Molière": -5.2}, "of_the_methods_but_Hartree–Fock": {"spread_in_%_of_r²SCAN's_distance": 1.7, "against_ZBL": "all stop the atoms farther apart"}}, {"energy_eV": 100, "distance_Å": {"r²SCAN": 1.245, "LDA": 1.237, "PBE0": 1.245, "ωB97M-V": 1.248, "Hartree–Fock": 1.258, "MP2": 1.247, "CCSD(T)": 1.25, "ZBL": 1.21, "Kr–C": 1.156, "Molière": 1.22}, "formulas'_errors_in_%_of_r²SCAN's_distance": {"ZBL": -2.8, "Kr–C": -7.1, "Molière": -2.0}, "of_the_methods_but_Hartree–Fock": {"spread_in_%_of_r²SCAN's_distance": 1.0, "against_ZBL": "all stop the atoms farther apart"}}, {"energy_eV": 300, "distance_Å": {"r²SCAN": 0.955, "LDA": 0.952, "PBE0": 0.955, "ωB97M-V": 0.956, "Hartree–Fock": 0.96, "MP2": 0.956, "CCSD(T)": 0.957, "ZBL": 0.941, "Kr–C": 0.909, "Molière": 0.977}, "formulas'_errors_in_%_of_r²SCAN's_distance": {"ZBL": -1.5, "Kr–C": -4.8, "Molière": 2.3}, "of_the_methods_but_Hartree–Fock": {"spread_in_%_of_r²SCAN's_distance": 0.6, "against_ZBL": "all stop the atoms farther apart"}}, {"energy_eV": 1000, "distance_Å": {"r²SCAN": 0.699, "LDA": 0.698, "PBE0": 0.699, "ωB97M-V": 0.7, "Hartree–Fock": 0.701, "MP2": 0.7, "CCSD(T)": 0.7, "ZBL": 0.686, "Kr–C": 0.667, "Molière": 0.726}, "formulas'_errors_in_%_of_r²SCAN's_distance": {"ZBL": -1.9, "Kr–C": -4.7, "Molière": 3.8}, "of_the_methods_but_Hartree–Fock": {"spread_in_%_of_r²SCAN's_distance": 0.4, "against_ZBL": "all stop the atoms farther apart"}}, {"energy_eV": 3000, "distance_Å": {"r²SCAN": 0.4915, "LDA": 0.4908, "PBE0": 0.4914, "ωB97M-V": 0.4916, "Hartree–Fock": 0.4922, "MP2": 0.4919, "CCSD(T)": 0.492, "ZBL": 0.4911, "Kr–C": 0.4793, "Molière": 0.517}, "formulas'_errors_in_%_of_r²SCAN's_distance": {"ZBL": -0.1, "Kr–C": -2.5, "Molière": 5.2}, "of_the_methods_but_Hartree–Fock": {"spread_in_%_of_r²SCAN's_distance": 0.2, "against_ZBL": "they disagree on the sign"}}]}, "momentum_transfer_cross_section": {"about": "The classical scattering integral of 1 − cos θ over the impact area, at that energy in the centre-of-mass frame, by our own quadrature. A calculated curve counts only where it's positive, so the pair's attraction is left out. The nuclear stopping is the energy that the moving atom loses to one at rest, integrated over the impact area, and so is that area times half its loss in a head-on collision. It's for the elements' mean masses, and leaves out electronic stopping.", "values": [{"energy_eV": 100, "area_Å²": {"r²SCAN": 5.72, "LDA": 5.64, "PBE0": 5.72, "ωB97M-V": 5.75, "Hartree–Fock": 5.86, "MP2": 5.73, "CCSD(T)": 5.76, "ZBL": 5.33, "Kr–C": 4.81, "Molière": 5.29}, "formulas'_errors_in_%_of_r²SCAN's_area": {"ZBL": -6.9, "Kr–C": -15.9, "Molière": -7.6}, "nuclear_stopping": {"Sr on Te": {"energy_in_the_laboratory_eV": 169, "eV_Å²": {"r²SCAN": 466.0, "ZBL": 434.0}}, "Te on Sr": {"energy_in_the_laboratory_eV": 246, "eV_Å²": {"r²SCAN": 678.0, "ZBL": 632.0}}}}, {"energy_eV": 300, "area_Å²": {"r²SCAN": 3.46, "LDA": 3.44, "PBE0": 3.46, "ωB97M-V": 3.47, "Hartree–Fock": 3.51, "MP2": 3.47, "CCSD(T)": 3.48, "ZBL": 3.29, "Kr–C": 3.06, "Molière": 3.49}, "formulas'_errors_in_%_of_r²SCAN's_area": {"ZBL": -5.0, "Kr–C": -11.6, "Molière": 0.7}, "nuclear_stopping": {"Sr on Te": {"energy_in_the_laboratory_eV": 506, "eV_Å²": {"r²SCAN": 846.0, "ZBL": 804.0}}, "Te on Sr": {"energy_in_the_laboratory_eV": 737, "eV_Å²": {"r²SCAN": 1230.0, "ZBL": 1170.0}}}}, {"energy_eV": 1000, "area_Å²": {"r²SCAN": 1.87, "LDA": 1.86, "PBE0": 1.87, "ωB97M-V": 1.88, "Hartree–Fock": 1.88, "MP2": 1.88, "CCSD(T)": 1.88, "ZBL": 1.81, "Kr–C": 1.71, "Molière": 2.01}, "formulas'_errors_in_%_of_r²SCAN's_area": {"ZBL": -3.2, "Kr–C": -8.8, "Molière": 7.5}, "nuclear_stopping": {"Sr on Te": {"energy_in_the_laboratory_eV": 1687, "eV_Å²": {"r²SCAN": 1530.0, "ZBL": 1480.0}}, "Te on Sr": {"energy_in_the_laboratory_eV": 2456, "eV_Å²": {"r²SCAN": 2220.0, "ZBL": 2150.0}}}}, {"energy_eV": 3000, "area_Å²": {"r²SCAN": 0.988, "LDA": 0.985, "PBE0": 0.988, "ωB97M-V": 0.989, "Hartree–Fock": 0.992, "MP2": 0.99, "CCSD(T)": 0.991, "ZBL": 0.967, "Kr–C": 0.918, "Molière": 1.08}, "formulas'_errors_in_%_of_r²SCAN's_area": {"ZBL": -2.2, "Kr–C": -7.1, "Molière": 9.8}, "nuclear_stopping": {"Sr on Te": {"energy_in_the_laboratory_eV": 5060, "eV_Å²": {"r²SCAN": 2410.0, "ZBL": 2360.0}}, "Te on Sr": {"energy_in_the_laboratory_eV": 7369, "eV_Å²": {"r²SCAN": 3520.0, "ZBL": 3440.0}}}}]}, "electronic_states": {"about": "In r²SCAN. The screening is the energy as a share of the bare nuclei's repulsion. The spin is the excess of electrons with one spin over those with the other, or 2S. Where S² is well over S(S + 1), the determinant mixes several spin states, and its spin needn't be the true ground state's. Other methods' spins are given where their lowest configuration's differs. A dipole is positive if the second atom's end is. The next configuration's energy is over the lowest's, and is given only where one that was run lies within 1 eV. It has to differ in its numbers of σ, π, δ or φ electrons, or of doubly filled orbitals.", "values": [{"distance_Å": 0.3, "screening": 0.121, "electrons": "32 σ, 38 π, 16 δ, 4 φ", "spin": 2, "S²": 2.03, "highest_filled_level_eV": -3.49, "dipole_D": -1.74, "next_configuration_eV": 0.3, "starts_tried": 19}, {"distance_Å": 0.35, "screening": 0.097, "electrons": "32 σ, 38 π, 16 δ, 4 φ", "spin": 2, "S²": 2.02, "highest_filled_level_eV": -3.83, "dipole_D": -2.74, "next_configuration_eV": 0.75, "starts_tried": 22}, {"distance_Å": 0.4, "screening": 0.0765, "electrons": "35 σ, 36 π, 15 δ, 4 φ", "spin": 2, "S²": 2.0, "highest_filled_level_eV": -3.61, "dipole_D": 0.59, "spin_in_other_methods": {"MP2": 0}, "next_configuration_eV": 0.47, "starts_tried": 27}, {"distance_Å": 0.45, "screening": 0.0612, "electrons": "36 σ, 36 π, 14 δ, 4 φ", "spin": 0, "S²": 1.02, "highest_filled_level_eV": -4.03, "dipole_D": 0.07, "spin_in_other_methods": {"LDA": 2, "PBE0": 2, "ωB97M-V": 2, "Hartree–Fock": 4, "MP2": 2, "CCSD(T)": 2}, "starts_tried": 38}, {"distance_Å": 0.5, "screening": 0.0502, "electrons": "36 σ, 38 π, 14 δ, 2 φ", "spin": 6, "S²": 12.01, "highest_filled_level_eV": -4.6, "dipole_D": -2.98, "next_configuration_eV": 0.52, "starts_tried": 24}, {"distance_Å": 0.6, "screening": 0.035, "electrons": "36 σ, 40 π, 14 δ", "spin": 2, "S²": 2.01, "highest_filled_level_eV": -4.36, "dipole_D": -3.46, "next_configuration_eV": 0.48, "starts_tried": 22}, {"distance_Å": 0.7, "screening": 0.0245, "electrons": "36 σ, 40 π, 14 δ", "spin": 2, "S²": 2.0, "highest_filled_level_eV": -4.24, "dipole_D": -3.43, "next_configuration_eV": 0.82, "starts_tried": 20}, {"distance_Å": 0.8, "screening": 0.0169, "electrons": "36 σ, 40 π, 14 δ", "spin": 2, "S²": 2.0, "highest_filled_level_eV": -3.73, "dipole_D": -3.19, "next_configuration_eV": 0.79, "starts_tried": 17}, {"distance_Å": 0.9, "screening": 0.012, "electrons": "36 σ, 40 π, 14 δ", "spin": 2, "S²": 2.0, "highest_filled_level_eV": -3.51, "dipole_D": -3.4, "next_configuration_eV": 0.76, "starts_tried": 17}, {"distance_Å": 1.0, "screening": 0.00879, "electrons": "36 σ, 40 π, 14 δ", "spin": 2, "S²": 2.01, "highest_filled_level_eV": -3.21, "dipole_D": -3.67, "next_configuration_eV": 0.72, "starts_tried": 17}, {"distance_Å": 1.1, "screening": 0.00658, "electrons": "36 σ, 40 π, 14 δ", "spin": 2, "S²": 2.01, "highest_filled_level_eV": -2.78, "dipole_D": -3.76, "next_configuration_eV": 0.67, "starts_tried": 17}, {"distance_Å": 1.2, "screening": 0.00497, "electrons": "36 σ, 40 π, 14 δ", "spin": 2, "S²": 2.01, "highest_filled_level_eV": -2.31, "dipole_D": -3.63, "next_configuration_eV": 0.12, "starts_tried": 17}, {"distance_Å": 1.3, "screening": 0.00374, "electrons": "37 σ, 40 π, 13 δ", "spin": 2, "S²": 2.0, "highest_filled_level_eV": -3.26, "dipole_D": -0.89, "next_configuration_eV": 0.6, "starts_tried": 17}, {"distance_Å": 1.4, "screening": 0.0028, "electrons": "37 σ, 40 π, 13 δ", "spin": 2, "S²": 2.0, "highest_filled_level_eV": -3.01, "dipole_D": -1.11, "spin_in_other_methods": {"LDA": 0, "ωB97M-V": 0, "MP2": 0, "CCSD(T)": 0}, "next_configuration_eV": 0.52, "starts_tried": 15}, {"distance_Å": 1.5, "screening": 0.0021, "electrons": "38 σ, 40 π, 12 δ", "spin": 0, "S²": 0.0, "highest_filled_level_eV": -3.43, "dipole_D": 0.18, "next_configuration_eV": 0.04, "starts_tried": 15}, {"distance_Å": 1.6, "screening": 0.00156, "electrons": "38 σ, 40 π, 12 δ", "spin": 0, "S²": 0.06, "highest_filled_level_eV": -3.45, "dipole_D": 0.09, "next_configuration_eV": 0.51, "starts_tried": 12}, {"distance_Å": 1.8, "screening": 0.00082, "electrons": "38 σ, 40 π, 12 δ", "spin": 0, "S²": 0.13, "highest_filled_level_eV": -3.41, "dipole_D": -2.0, "next_configuration_eV": 0.37, "starts_tried": 12}, {"distance_Å": 2.0, "screening": 0.000332, "electrons": "38 σ, 40 π, 12 δ", "spin": 0, "S²": 0.0, "highest_filled_level_eV": -3.6, "dipole_D": -5.07, "next_configuration_eV": 0.96, "starts_tried": 14}, {"distance_Å": 2.2, "screening": 2.16e-05, "electrons": "38 σ, 40 π, 12 δ", "spin": 0, "S²": 0.0, "highest_filled_level_eV": -3.95, "dipole_D": -7.34, "starts_tried": 14}, {"distance_Å": 2.4, "screening": -0.000163, "electrons": "38 σ, 40 π, 12 δ", "spin": 0, "S²": 0.0, "highest_filled_level_eV": -4.22, "dipole_D": -9.02, "starts_tried": 13}, {"distance_Å": 2.6, "screening": -0.000262, "electrons": "38 σ, 40 π, 12 δ", "spin": 0, "S²": 0.0, "highest_filled_level_eV": -4.15, "dipole_D": -10.3, "starts_tried": 14}]}, "convergence_with_the_basis": [{"distance_Å": 0.5, "r²SCAN_eV": {"double_zeta": 2882.0, "triple_zeta": 2854.1, "quadruple_zeta": 2845.5}, "triple_over_quadruple_in_%": 0.3}, {"distance_Å": 1.0, "r²SCAN_eV": {"double_zeta": 252.2, "triple_zeta": 250.0, "quadruple_zeta": 249.2}, "triple_over_quadruple_in_%": 0.3}, {"distance_Å": 1.6, "r²SCAN_eV": {"double_zeta": 28.02, "triple_zeta": 27.79, "quadruple_zeta": 27.64}, "triple_over_quadruple_in_%": 0.6}, {"distance_Å": 2.0, "r²SCAN_eV": {"double_zeta": 4.76, "triple_zeta": 4.721, "quadruple_zeta": 4.675}, "triple_over_quadruple_in_%": 1.0}], "against_VASP": {"about": "How close VASP's PAW files can come. These are other runs than those above: r²SCAN without spin and with Fermi smearing of 0.3 eV, for the pair and its atoms, so that both codes treat spin and occupations alike. The values are free energies. VASP had its PBE-made files, a cubic box of 11 Å and the stated cutoff. Its error is against PySCF with all electrons, and includes those of its frozen cores, its overlapping spheres, its cutoff and its box, and that of PySCF's basis. The box's reached 3.5% in tests with Cs, at 3 eV. VASP's error is given as a percentage only where the all-electron repulsion is over 3 eV. A null is a run that didn't converge or finish, as VASP's may not where its spheres overlap far.", "values": [{"distance_Å": 1.0, "all_electrons_eV": 250.2, "VASP_eV": {"Sr_sv and Te at 400 eV": 144.2, "Sr_sv_GW and Te_sv_GW at 900 eV": 304.3}, "error_in_%": {"Sr_sv and Te at 400 eV": -42.4, "Sr_sv_GW and Te_sv_GW at 900 eV": 21.6}}, {"distance_Å": 1.1, "all_electrons_eV": 170.3, "VASP_eV": {"Sr_sv and Te at 400 eV": 109.4, "Sr_sv_GW and Te_sv_GW at 900 eV": 201.4}, "error_in_%": {"Sr_sv and Te at 400 eV": -35.7, "Sr_sv_GW and Te_sv_GW at 900 eV": 18.3}}, {"distance_Å": 1.2, "all_electrons_eV": 117.8, "VASP_eV": {"Sr_sv and Te at 400 eV": 85.46, "Sr_sv_GW and Te_sv_GW at 900 eV": 132.3}, "error_in_%": {"Sr_sv and Te at 400 eV": -27.5, "Sr_sv_GW and Te_sv_GW at 900 eV": 12.3}}, {"distance_Å": 1.3, "all_electrons_eV": 81.93, "VASP_eV": {"Sr_sv and Te at 400 eV": 67.01, "Sr_sv_GW and Te_sv_GW at 900 eV": 87.55}, "error_in_%": {"Sr_sv and Te at 400 eV": -18.2, "Sr_sv_GW and Te_sv_GW at 900 eV": 6.9}}, {"distance_Å": 1.4, "all_electrons_eV": 56.97, "VASP_eV": {"Sr_sv and Te at 400 eV": 51.33, "Sr_sv_GW and Te_sv_GW at 900 eV": 58.81}, "error_in_%": {"Sr_sv and Te at 400 eV": -9.9, "Sr_sv_GW and Te_sv_GW at 900 eV": 3.2}}, {"distance_Å": 1.5, "all_electrons_eV": 39.65, "VASP_eV": {"Sr_sv and Te at 400 eV": 38.06, "Sr_sv_GW and Te_sv_GW at 900 eV": 40.11}, "error_in_%": {"Sr_sv and Te at 400 eV": -4.0, "Sr_sv_GW and Te_sv_GW at 900 eV": 1.2}}, {"distance_Å": 1.6, "all_electrons_eV": 27.65, "VASP_eV": {"Sr_sv and Te at 400 eV": 27.51, "Sr_sv_GW and Te_sv_GW at 900 eV": 27.67}, "error_in_%": {"Sr_sv and Te at 400 eV": -0.5, "Sr_sv_GW and Te_sv_GW at 900 eV": 0.1}}, {"distance_Å": 1.8, "all_electrons_eV": 12.84, "VASP_eV": {"Sr_sv and Te at 400 eV": 13.19, "Sr_sv_GW and Te_sv_GW at 900 eV": 12.81}, "error_in_%": {"Sr_sv and Te at 400 eV": 2.7, "Sr_sv_GW and Te_sv_GW at 900 eV": -0.2}}, {"distance_Å": 2.0, "all_electrons_eV": 4.682, "VASP_eV": {"Sr_sv and Te at 400 eV": 4.879, "Sr_sv_GW and Te_sv_GW at 900 eV": 4.693}, "error_in_%": {"Sr_sv and Te at 400 eV": 4.2, "Sr_sv_GW and Te_sv_GW at 900 eV": 0.2}}, {"distance_Å": 2.2, "all_electrons_eV": 0.268, "VASP_eV": {"Sr_sv and Te at 400 eV": 0.362, "Sr_sv_GW and Te_sv_GW at 900 eV": 0.297}}, {"distance_Å": 2.4, "all_electrons_eV": -1.951, "VASP_eV": {"Sr_sv and Te at 400 eV": -1.891, "Sr_sv_GW and Te_sv_GW at 900 eV": -1.912}}]}, "run_times": ["a free atom's levels in PySCF, in r²SCAN and then Hartree–Fock, to choose its frozen core, 2 runs (1 atoms): 3 to 5 s each on 16 vCPUs (AMD EPYC).", "all-electron runs of a free atom in PySCF: a search of its configurations in r²SCAN, and then LDA, PBE0, ωB97M-V, Hartree–Fock, MP2 and CCSD(T), 2 runs (1 atoms): 34 to 67 s each on 16 vCPUs (AMD EPYC).", "all-electron runs of the pair at each distance in PySCF: a search of its configurations in r²SCAN, and then LDA, PBE0, ωB97M-V, Hartree–Fock, MP2 and CCSD(T) (2 atoms): 5,646 s on 32 vCPUs (Intel Xeon).", "a search of the pair's configurations, in all-electron Hartree–Fock in PySCF (2 atoms): 4,004 s on 16 vCPUs (AMD EPYC).", "all-electron r²SCAN single points without spin in PySCF, of the pair and its atoms (2 atoms): 157 s on 16 vCPUs (AMD EPYC)."]}